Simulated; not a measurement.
{"formula": "ZnCr2O(PO4)2", "space_group": "Pnma", "property": "orbital make-up of the electronic states", "method": {"name": "r²SCAN+U (U = 1 eV on Cr), with Löwdin's projections of the states", "program": "our DFT code", "known_error": "In our tests on eleven compounds of Cr to Ni, VASP's U, which acts on other orbitals than our DFT code's, gave the d states 1 to 9 points more of the valence edge, in one made the lowest empty state another band's, and moved the d states' centre up by up to 0.4 eV and the anion's p down by up to 0.6 in the five where those were compared, while another choice of orbitals often changes a share by 10 to 60% of itself."}, "notes": ["Our DFT code projects the states on free atoms' orbitals, made orthogonal by Löwdin's method, and our own script averages over energy, so counts and shares are approximate.", "A shell's centre is the mean energy of the middle 80% of its filled states, over all its element's atoms, and its marks are the means around their 10% and 90% points. Its count includes its share of the bonds, so a formally empty shell has one too.", "What a shell has below the lowest energy that is counted, as in the 2s bands of N, O and F, is left out, so its count can be short.", "In our tests against measurement (in arXiv:1505.05245 and arXiv:2007.11150), r²SCAN put the d states of Zn and Cd 1.6 to 3.2 eV too high.", "Energies are from the valence-band top, and states are counted down to −12 eV, or −17 for Zn 3d. A shell may have gaps between its marks, so its centre is a mean and needn't be a level. Weight in a distant band can pull a mark far out, and the centre too.", "The U lowers the filled states of the shell that it acts on and raises the empty ones, so these figures depend on its size.", "The shares of the highest filled and the lowest empty state are means over any states that are degenerate with them. Those within 0.3 eV can differ, since a flatter band nearby can outweigh that state.", "The rest of the states lies in shells that aren't named, such as most elements' outer s, or in no orbital, as between the atoms. Most metals' empty p shells aren't projected on, so their neighbours' counts and shares take in part of that weight.", "The remaining notes are on the crystal's structure and ground state.", "In our tests on oxides, the gap in r²SCAN with a U missed measured ones by 0.5 eV on average, and was about as often too wide as too narrow.", "r²SCAN+U can choose the wrong magnetic order, or give one to a crystal that really has none."], "caution": "The crystal's structure or ground state is in some doubt; see the notes after the results.", "structure": {"cell": {"a": 13.913, "b": 6.192, "c": 7.206}, "sites": [["Zn", "4c", 0.2195, 0.25, 0.0669], ["Cr", "4a", 0, 0, 0], ["Cr", "4c", 0.1234, 0.25, 0.6413], ["P", "4c", 0.3081, 0.25, 0.6124], ["P", "4c", 0.4261, 0.25, 0.1343], ["O", "4c", 0.0034, 0.25, 0.5085], ["O", "4c", 0.0549, 0.25, 0.8705], ["O", "4c", 0.2354, 0.25, 0.4533], ["O", "4c", 0.2452, 0.25, 0.7906], ["O", "4c", 0.4724, 0.25, 0.3316], ["O", "8d", 0.132, 0.5379, 0.1109], ["O", "8d", 0.1442, 0.5606, 0.6217]], "relaxed_in": "r²SCAN+U (U = 1 eV on Cr)", "starting_structure": "a calculated one from the Materials Project"}, "values": {"filled_shells": {"Zn 3d": {"electrons_per_atom": 10.0, "centre_eV": -6.3, "lower_mark_eV": -7.2, "upper_mark_eV": -4.9}, "Cr 3d": {"electrons_per_atom": 4.0, "centre_eV": -2.86, "lower_mark_eV": -6.6, "upper_mark_eV": -0.8}, "P 3p": {"electrons_per_atom": 1.0, "centre_eV": -6.97, "lower_mark_eV": -8.2, "upper_mark_eV": -3.8}, "O 2p": {"electrons_per_atom": 5.0, "centre_eV": -4.63, "lower_mark_eV": -8.2, "upper_mark_eV": -2.1}}, "shares_within_0.3_eV_of_the_valence_band_top_percent": {"O 2p": 49, "Cr 3d": 44, "the rest": 7}, "shares_within_0.3_eV_of_the_conduction_band_bottom_percent": {"Cr 3d": 71, "O 2p": 14, "P 3p": 1, "the rest": 13}, "shares_of_the_highest_filled_state_percent": {"O 2p": 49, "Cr 3d": 43, "the rest": 7}, "shares_of_the_lowest_empty_state_percent": {"Cr 3d": 73, "O 2p": 9, "the rest": 18}, "other_spins_edge_below_the_valence_band_top_eV": 1.59, "other_spins_edge_above_the_conduction_band_bottom_eV": 0.5, "top_and_bottom_have_opposite_spins": false}, "ground_state": {"method": "r²SCAN+U", "program": "our DFT code", "energy_above_hull_meV_per_atom": 49, "magnetic_order": "ferromagnetic", "kind_of_order_is_decided_in_this_method": false}, "notes_on_the_results": {"notes": ["The remaining notes are on the crystal's structure and ground state.", "The magnetic order is undecided, since the lowest states are too close to rank with confidence."]}, "run_times": {"this_property": ["Our DFT code, r²SCAN+U single point with density of states (56 atoms, 48 k-points, 288-point k-mesh for the density of states, spin-polarised): 10 min on 16 vCPUs (AMD EPYC)."]}}